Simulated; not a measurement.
{"formula": "MnRhAsO", "space_group": "P4/nmm", "property": "relaxed structure and formation energy", "method": {"name": "r²SCAN+rVV10", "program": "dft", "known_error": "On layered crystals in our tests, it missed measured formation enthalpies by 0.08 eV per atom and volumes by 1.9% on average. Its competing phases and elements may have used any of our builds. Put on one zero, their energies agreed within 0.13 meV per atom in nine of ten, but about one magnetic run in fifty ended in another state."}, "notes": ["The hull is built from a list of measured and predicted phases of these elements, in the same method. Most of those were relaxed by a learned potential and then loosely by DFT, which in a few left the potential's cell as it was.", "In our tests the cohesive energies of 22 transition metals missed by 0.4 eV per atom on average, and a compound carries its elements' errors in proportion.", "The states at the Fermi level are averaged over about 0.1 eV.", "Our list of phases has no other structure of this formula, so none was compared.", "r²SCAN+rVV10 can give a metal moments that are too large, or that the real one lacks, and can choose the wrong order."], "caution": "Some of these results are doubtful; see the notes after them.", "values": {"formation_energy_eV_per_atom": -1.116, "energy_above_hull_meV_per_atom": 125, "cohesive_energy_eV_per_atom": 4.91, "band_gap_eV": 0.0, "states_at_fermi_level_per_eV_per_atom": 0.24, "unenhanced_sommerfeld_coefficient_mJ_per_K2_per_mol_of_atoms": 0.56, "density_g_per_cm3": 6.02, "volume_Å3_per_atom": 17.15, "magnetic_order": "antiferromagnetic", "kind_of_order_is_decided_in_this_method": true, "net_moment_μB_per_formula_unit": 0.0, "dimensions_of_bonding": 3, "is_polar": false, "nearest_neighbours_Å": {"Mn–O": 2.02, "Rh–As": 2.4}, "neighbours": {"Mn": "4 O at 2.02 Å and 1 As at 2.62 Å [MnO₄As square pyramid]", "Rh": "4 As at 2.40 Å and 4 Rh at 2.79 Å [RhAs₄ tetrahedron]", "As": "4 Rh at 2.40 Å and 1 Mn at 2.62 Å", "O": "4 Mn at 2.02 Å"}, "shortest_distances_of_other_pairs_Å": {"Mn–Mn": 2.91}, "lowest_mixture_of_other_formulas": [{"formula": "MnO", "space_group": "I-4m2", "share_of_atoms": 0.5, "formation_energy_eV_per_atom": -1.934, "structure_is_from": "our own calculations"}, {"formula": "RhAs2", "space_group": "P2_1/c", "share_of_atoms": 0.25, "formation_energy_eV_per_atom": -0.579, "structure_is_from": "the Materials Project"}, {"formula": "Rh2As", "space_group": "Fm-3m", "share_of_atoms": 0.25, "formation_energy_eV_per_atom": -0.518, "structure_is_from": "the Materials Project"}], "energy_above_that_mixture_meV_per_atom": 125}, "structure": {"origin_choice": 2, "cell": {"a": 3.946, "c": 8.81}, "sites": [["Mn", "2c", 0.25, 0.25, 0.5467], ["Rh", "2a", 0.75, 0.25, 0], ["As", "2c", 0.25, 0.25, 0.844], ["O", "2b", 0.75, 0.25, 0.5]], "relaxed_in": "r²SCAN+rVV10", "before_relaxation": {"source": "a calculated one from the Open Quantum Materials Database", "space_group": "P4/nmm", "origin_choice": 2, "cell": {"a": 3.998, "c": 8.153}, "sites": [["Mn", "2c", 0.25, 0.25, 0.435], ["Rh", "2a", 0.75, 0.25, 0], ["As", "2c", 0.25, 0.25, 0.8282], ["O", "2b", 0.75, 0.25, 0.5]]}}, "notes_on_the_results": {"notes": ["DFT reaches this structure both by itself and after a learned potential has taken the relaxation's first steps. No distortion of lower symmetry was looked for, except any that an order of spins or orbitals brings, so the crystal may be unstable against one.", "The crystal's relaxation moved far from the starting structure.", "Through its 1 As and 4 O, Mn shares edges with 4 Mn, and corners with 4 Mn (Mn–O–Mn 156°) and 4 Rh. Through its 4 As, Rh shares edges with 4 Rh, and corners with 4 Mn and 4 Rh (Rh–As–Rh 110°).", "The crystal's strongest bonds, judged by their lengths, formed layers before its relaxation, and now form a three-dimensional network. A bond that joins them, Mn–As, has shortened from 3.21 to 2.62 Å.", "The formation energy is relative to antiferromagnetic δ-Mn (lower in r²SCAN+rVV10 than its usual form), fcc Rh, grey As and O₂ molecules.", "The MnO in the mixture lies 16 meV per atom below its usual form, which is in space group Fm-3m (COD 9006658).", "Its electrons could fill whole bands, but these overlap the next by at least 1.38 eV."]}, "run_times": {"relaxation_and_ground_state": ["The learned potential PET-OMat, first guess at the structure, which DFT may not use (8 atoms): 9 s on 4 vCPUs (AMD EPYC).", "r²SCAN+rVV10 single point, 14 runs (8 atoms, spin-polarised): from 14 s (384 k-points, light settings) to 27 s (256 k-points, light settings) on 4 vCPUs (Intel Xeon), summing to 4.5 min.", "r²SCAN+rVV10 single point, 14 runs (spin-polarised): from 10 s (16 atoms, 128 k-points, light settings) to 39 s (32 atoms, 96 k-points, light settings) on 16 vCPUs (Intel Xeon), summing to 4.2 min.", "r²SCAN+rVV10 relaxation, 9 runs (8 atoms, spin-polarised): from 13 s (294 k-points, 2 steps) to 51 s (648 k-points, 7 steps) on 16 vCPUs (Intel Xeon), summing to 4.2 min.", "r²SCAN+rVV10 single point with band energies (8 atoms, 648 k-points, bands at 160 k-points, spin-polarised): 28 s on 16 vCPUs (Intel Xeon).", "Together these used 2.7 vCPU-hours."]}}